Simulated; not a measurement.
{"formula": "Gd3Ni6Si2", "space_group": "Im-3m", "property": "Mössbauer parameters", "of": {"nucleus": "155Gd"}, "method": {"name": "r²SCAN", "program": "dft", "known_error": "In our tests its isomer shifts missed 17 measured ones by 0.02 mm/s on average, of a range of 0.7."}, "notes": ["The parameters are for atoms at rest. Velocities are for the γ ray of 86.5 keV. The coupling is eQVzz, for the ground level's tabulated quadrupole moment Q of +1270 mb (Stone, IAEA, INDC(NDS)-0833, 2021).", "The isomer shift is against a source in SmPd₃, from the density at the nucleus by a straight line that is fitted to the measured shifts of 17 sites. Thirteen of those sites are in closely related silicides, and none is in an oxide. In our tests on three metals, Vzz was 0.4 to 1.6 times the measured one.", "Spin–orbit coupling is left out, which can move the gradients at and beside Gd. In our tests it moved some heavy elements' by next to nothing, and Bi's in Bi₂Se₃ by over half.", "The gradients are those of the magnetic state, whose order, uneven filling of the orbitals or slight distortion can give a site a gradient or an asymmetry that the structure's symmetry forbids.", "The remaining notes are on the crystal's structure and ground state.", "r²SCAN can choose the wrong magnetic order in a metal."], "values": {"sites": {"Gd": {"isomer_shift_mm_per_s": 0.18, "quadrupole_coupling_mm_per_s": 7.2, "Vzz_1e21_V_per_m2": 16.3, "asymmetry": 0.01, "Vzz_axis": "along ⟨100⟩"}}}, "structure": {"cell": {"a": 8.763}, "sites": [["Gd", "12e", 0.2865, 0, 0], ["Ni", "24h", 0, 0.3299, 0.3299], ["Si", "8c", 0.25, 0.25, 0.25]], "relaxed_in": "r²SCAN", "starting_structure": "a calculated one from the Materials Project"}, "ground_state": {"method": "r²SCAN", "program": "dft", "energy_above_hull_meV_per_atom": 0, "magnetic_order": "antiferromagnetic"}, "notes_on_the_results": {"notes": ["No hyperfine field is given, since in our tests at Eu and Gd its contact part was 3 to 8 times the whole measured field."]}, "run_times": {"this_property": ["r²SCAN single point with electric field gradients, 2 runs (44 atoms, spin-polarised): 1.8 min (108 k-points) and 2.4 min (175 k-points) on 16 vCPUs (AMD EPYC)."]}}